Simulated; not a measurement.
{"formula": "ZnGa2S4", "space_group": "I-4", "property": "point defect", "of": {"defect": "Li on Zn's site"}, "method": {"name": "DD-RSH-CAM supercell at one k-point, with the atoms held where r²SCAN left them after a search in PBEsol, and corrected for its size", "program": "VASP 6.6.1, with our DFT code for the band gap and the permittivities, and pydefect 0.10.1 for the correction", "known_error": "Four deep acceptors' levels were 0.4 to 1.2 eV deeper than measured."}, "notes": ["Charges from +3 to −1 were calculated, in a supercell of 56 atoms whose images lie 10.6 Å apart. There, at one mean-value k-point, away from Γ, VASP relaxed 19 defect structures with PBEsol, and then, with r²SCAN, the best at each charge that the defect held. A relaxation stops, often at its first step in the second functional, once it is predicted to gain under 4 meV more in the first or 8 meV in the second, and that gain is counted. One that runs out of steps may have up to 50 meV left. The size correction (after Kumagai and Oba) uses a static permittivity of 8.4 to 8.9 by axis.", "VASP then ran DD-RSH-CAM on four of the defect's structures and on the perfect cell, with the atoms held. Those are the states that were stable in r²SCAN or might become so, and the hybrid hasn't tested any other charge. The valence-band top is the perfect cell's highest level, moved by r²SCAN's step from its k-point to the true top, and the gap of 4.2 eV is DD-RSH-CAM's by our DFT code. DD-RSH-CAM's share of exact exchange falls from 100% at short range to 18% at long range, which is the inverse of the crystal's electronic permittivity, and is half way between at 0.4 Å.", "This Li has no valence electron left to give once the defect's charge is −1, so at +3 the further holes are on the host's atoms. Only the nearest neighbours are listed, so longer bonds may be left out.", "The remaining notes are on the crystal's structure and ground state.", "The gap in r²SCAN is typically 20 to 30% too narrow, by our tests."], "caution": "Some of these results are doubtful; see the notes after them.", "values": {"host_band_gap_eV": 4.16, "stable_charges": null, "transition_levels": [{"charges": "+3/0", "above_valence_band_eV": null, "below_conduction_band_eV": null}, {"charges": "0/-1", "above_valence_band_eV": 0.67, "below_conduction_band_eV": 3.48}]}, "structure": {"cell": {"a": 5.311, "c": 10.399}, "sites": [["Zn", "2a", 0, 0, 0], ["Ga", "2b", 0, 0, 0.5], ["Ga", "2c", 0, 0.5, 0.25], ["S", "8g", 0.241, 0.2503, 0.6301]], "relaxed_in": "r²SCAN", "starting_structure": "a calculated one from the Materials Project"}, "ground_state": {"method": "r²SCAN", "program": "our DFT code", "energy_above_hull_meV_per_atom": 0, "magnetic_order": "none"}, "notes_on_the_results": {"notes": ["As the Fermi level rises through the gap, the defect's charge seems to go from +3 to 0, then −1. (+3/0) isn't settled: at a charge of +2, no state was found that holds its electron, but with a calculated band mass of 0.26 free-electron masses that would be bound too tightly for a hydrogen-like model. Whatever that state's energy, the charges +3 and +1 cross 0.49 eV above the valence-band top and 3.66 eV below the conduction-band bottom. The charge of 0 may not be stable at all, since the state at a charge of +2 may lie lower. (0/−1) lies 0.67 eV above the valence-band top and 3.48 eV below the conduction-band bottom.", "Counting from the valence-band top, the study from r²SCAN's energies, in HSE06's gap of 3.5 eV, has (0/−1) at 0.65 eV. That puts (0/−1) 2.89 eV below HSE06's conduction-band bottom. That study's energy at a charge of 0 isn't plain r²SCAN's, whose self-interaction tends to spread a carrier. The trapped hole's energy is taken from its orbital, as calculated in the same structure without that carrier.", "At a charge of −1, it has 4 S at 2.38 to 2.42 Å, where Zn had 4 S at 2.34 Å. At a charge of 0, with one unpaired electron and 80% of the atoms' spin on two S, it has 4 S at 2.34 to 2.46 Å, where Zn had 4 S at 2.34 Å. At a charge of +3, it has 3 S at 2.29 to 2.41 Å, where Zn had 4 S at 2.34 Å (of which 1 S is now 3.20 Å away), and lies 1.1 Å off the site, and one S atom has moved 1.5 Å off its site, and two S have formed a bond of 2.09 Å.", "With self-interaction taken out, the study in r²SCAN traps a hole 0.65 eV from the valence-band top, at a charge of 0. Methods can differ by half an eV or more on such a carrier, even on one structure.", "These further numbers aren't settled. By DD-RSH-CAM's own states, at +3, +1, 0 and −1, (+3/0) lies 0.34 eV above the valence-band top.", "No starting structure put a second hole into the first one's distortion, so a state with two may lie lower than any here, which would deepen its level or add one."]}, "run_times": {"this_property": ["Our DFT code, r²SCAN DFPT permittivity and Born charges with their ground state (7 atoms, 5×5×5 k-mesh, further k-points of its own for the field's response): 11 s on 16 vCPUs (AMD EPYC).", "Our DFT code, RPA@r²SCAN dielectric matrix at one q-point with its ground state (7 atoms, 4 k-points, 1,316 empty bands, 150 eV screening cutoff): 50 s on 16 vCPUs (Intel Xeon).", "Our DFT code, DD-RSH-CAM single point (7 atoms, 75 k-points): 25 s on 16 vCPUs (Intel Xeon).", "Our DFT code, DD-RSH-CAM's screened stand-in single point with band energies (7 atoms, 75 k-points, bands at 3 k-points): 61 s on 16 vCPUs (AMD EPYC).", "Our DFT code, r²SCAN single point (7 atoms, 75 k-points): 6 s on 4 vCPUs (AMD EPYC).", "Our DFT code, HSE06 single point with band energies (7 atoms, 75 k-points, bands at 3 k-points): 35 s on 16 vCPUs (AMD EPYC).", "Our DFT code, r²SCAN single point with band energies (7 atoms, 128 k-points, bands at 4 k-points): 7 s on 4 vCPUs (AMD EPYC).", "Our DFT code, r²SCAN DFPT Γ-point phonons, permittivity and Born charges with their ground state (7 atoms, 5×5×5 k-mesh, further k-points of its own for the field's response): 15 s on 16 vCPUs (AMD EPYC).", "pydefect, finite-size charge corrections, 30 runs: 2 to 4 s each on 4 vCPUs, summing to 80 s.", "Its runs, timed or not, include those on the perfect crystal, and the semilocal search for the defect's structures."]}}